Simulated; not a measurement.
{"formula": "ZnS", "space_group": "P3m1", "property": "spin–orbit splittings at the band edges", "method": {"name": "r²SCAN with spin–orbit coupling", "program": "dft", "known_error": "In our tests on 11 semiconductors with no atom heavier than tellurium, r²SCAN's split-off energies were typically 5% under the measured ones (in Carrier and Wei, arXiv:cond-mat/0403409), while its gaps are usually too narrow, and its spin splittings have had only one test against measurement (Sakano et al., arXiv:1205.3005)."}, "notes": ["The bands, and so the gap, were made self-consistent with spin–orbit coupling, with no atom moved.", "The remaining notes are on the crystal's structure and ground state.", "The gap in r²SCAN is typically 20 to 30% too narrow, by our tests."], "structure": {"cell": {"a": 3.811, "c": 68.465}, "sites": [["Zn", "1a", 0, 0, 0], ["Zn", "1a", 0, 0, 0.091], ["Zn", "1a", 0, 0, 0.182], ["Zn", "1a", 0, 0, 0.3183], ["Zn", "1a", 0, 0, 0.4547], ["Zn", "1a", 0, 0, 0.591], ["Zn", "1a", 0, 0, 0.7274], ["Zn", "1a", 0, 0, 0.8637], ["Zn", "1b", "1/3", "2/3", 0.0455], ["Zn", "1b", "1/3", "2/3", 0.2275], ["Zn", "1b", "1/3", "2/3", 0.3638], ["Zn", "1b", "1/3", "2/3", 0.5001], ["Zn", "1b", "1/3", "2/3", 0.6365], ["Zn", "1b", "1/3", "2/3", 0.7728], ["Zn", "1b", "1/3", "2/3", 0.9091], ["Zn", "1c", "2/3", "1/3", 0.1365], ["Zn", "1c", "2/3", "1/3", 0.2729], ["Zn", "1c", "2/3", "1/3", 0.4092], ["Zn", "1c", "2/3", "1/3", 0.5456], ["Zn", "1c", "2/3", "1/3", 0.6819], ["Zn", "1c", "2/3", "1/3", 0.8182], ["Zn", "1c", "2/3", "1/3", 0.9546], ["S", "1a", 0, 0, 0.0569], ["S", "1a", 0, 0, 0.1479], ["S", "1a", 0, 0, 0.2843], ["S", "1a", 0, 0, 0.4206], ["S", "1a", 0, 0, 0.5569], ["S", "1a", 0, 0, 0.6933], ["S", "1a", 0, 0, 0.8296], ["S", "1a", 0, 0, 0.9659], ["S", "1b", "1/3", "2/3", 0.0114], ["S", "1b", "1/3", "2/3", 0.1934], ["S", "1b", "1/3", "2/3", 0.3297], ["S", "1b", "1/3", "2/3", 0.466], ["S", "1b", "1/3", "2/3", 0.6024], ["S", "1b", "1/3", "2/3", 0.7387], ["S", "1b", "1/3", "2/3", 0.875], ["S", "1c", "2/3", "1/3", 0.1024], ["S", "1c", "2/3", "1/3", 0.2388], ["S", "1c", "2/3", "1/3", 0.3751], ["S", "1c", "2/3", "1/3", 0.5115], ["S", "1c", "2/3", "1/3", 0.6478], ["S", "1c", "2/3", "1/3", 0.7842], ["S", "1c", "2/3", "1/3", 0.9205]], "relaxed_in": "r²SCAN", "starting_structure": "a calculated one from the Materials Project"}, "values": {"r²SCAN_gap_without_the_coupling_eV": 2.71, "r²SCAN_gap_with_the_coupling_eV": 2.69, "valence_top_at": "Γ", "conduction_bottom_at": "Γ", "valence_spin_splitting_meV": 0, "valence_spin_splitting_coefficient_α_eV_Å": "under 0.05", "conduction_spin_splitting_meV": 0, "conduction_spin_splitting_coefficient_α_eV_Å": "under 0.05"}, "measured": ["Measured on ZnS (zincblende, F-43m): band gap 3.8 eV (direct).", "Measured on ZnS (zinc blende, F-43m): band gap 3.68 eV (direct, bulk).", "Measured on ZnS (sphalerite, F-43m): band gap 3.8 eV (p-type)."], "ground_state": {"method": "r²SCAN", "program": "dft", "energy_above_hull_meV_per_atom": 0, "magnetic_order": "none"}, "notes_on_the_results": {"notes": ["Without the coupling, the conduction edge at Γ has three levels within 164 meV. With it, the second pair of levels there lies 147 meV higher than the first, and the third 164 meV higher. The closest fit to one threefold level has a split-off energy of under 1 meV. That doesn't count as a value, since unrelated levels can fit so small an energy by chance.", "Without the coupling, the valence edge isn't a threefold level that lies clear of the other bands, so it gets no split-off energy.", "Spins at the valence edge: the band's two branches lie within 1 meV of each other. Near Γ they have no splitting that is linear in k, or one with a coefficient under 0.05 eV Å. The fit gives about 0.020, which is too small to be resolved here.", "Spins at the conduction edge: the band's two branches lie within 1 meV of each other. Near Γ they have no splitting that is linear in k, or one with a coefficient under 0.05 eV Å."]}, "run_times": {"this_property": ["r²SCAN+SOC single point with band energies (44 atoms, 36 k-points, with a search for the band edges over many further k-points): 3.1 min on 16 vCPUs (AMD EPYC)."]}}